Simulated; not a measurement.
{"formula": "V2WO8", "space_group": "Cm", "property": "large polarons", "method": {"name": "r²SCAN, by Fröhlich's model and Feynman's solution of it, from the band masses, the Born charges and the vibrations at Γ", "program": "dft", "known_error": "In our tests on six simple semiconductors and halides, the electrons' coupling lay within 20% of the value that follows from measurements in five (listed by Devreese, arXiv:cond-mat/0004497) and was half of it in CuCl (whose measured phonon we took from memory), and holes, edges of d or f bands and compounds of Pb, Bi or Po weren't tested."}, "notes": ["Spin–orbit coupling is left out. Where an edge is made of the levels of W, other than s levels, it can change that carrier's mass severalfold, and the other values change with the mass.", "Masses are in electron masses, at the polar phonons' energy from each band edge, and α is the Fröhlich coupling. The model leaves out short-range forces, which can trap a carrier whatever its α.", "Here k is in the reciprocal vectors of the cell that is given.", "The remaining notes are on the crystal's structure and ground state.", "The gap in r²SCAN is typically 20 to 30% too narrow, by our tests."], "values": {"electron_frohlich_coupling": 3.6, "electron_polaron_binding_meV": 235, "electron_polaron_mass_m_e": 4.5, "hole_frohlich_coupling": null, "hole_polaron_binding_meV": null, "hole_polaron_mass_m_e": null, "mean_longitudinal_polar_phonon_meV": 64}, "structure": {"cell": {"a": 18.967, "b": 3.665, "c": 4.107, "beta": 90.12}, "sites": [["V", "2a", 0, 0, 0], ["V", "2a", 0.3792, 0, 0.2066], ["W", "2a", 0.1899, 0, 0.0252], ["O", "2a", 0.0007, 0, 0.6158], ["O", "2a", 0.0908, 0, 0.0978], ["O", "2a", 0.1898, 0, 0.6052], ["O", "2a", 0.2884, 0, 0.1023], ["O", "2a", 0.3777, 0, 0.5907], ["O", "2a", 0.4806, 0, 0.0955], ["O", "2a", 0.6894, 0, 0.1147], ["O", "2a", 0.8981, 0, 0.112]], "relaxed_in": "r²SCAN", "starting_structure": "a calculated one from the Alexandria database"}, "ground_state": {"method": "r²SCAN", "program": "dft", "energy_above_hull_meV_per_atom": 23, "magnetic_order": "none"}, "notes_on_the_results": {"notes": ["ε∞ is 5.38 and ε₀ is too large to be sure of, and 1/ε∞ − 1/ε₀, as a mean over directions, is 0.165. The longitudinal polar modes that screen most lie between 29 and 129 meV. One mean stands for them only roughly.", "Electrons, at the zone-boundary point k = (1, 0, 0): the conductivity mass is 1.4, and α uses ⟨√m⟩² = 1.8. Summed over the polar modes, α is 3.60, and with a mean phonon of 62 meV the length √(ħ/2mω) is 5.8 Å. The polaron is bound by 235 meV, and its mass is 4.5. With the band's anisotropy, the coupling adds to the polaron's mass, to first order, as α = 5.15 would in a round band. By direction and band, the masses run from about 0.58 to 8.9 or more, so one mass stands for them only roughly. So heavy a carrier, with so short a length, may really be a small polaron, which this model doesn't describe. The band is no ellipsoid, and by a rough estimate its warping could change the polaron's mass by a tenth to a fifth.", "Holes, at the zone-boundary point k = (0.5, 0.5, −0.5): the conductivity mass is 2.5, and α uses ⟨√m⟩² = 3.2. Summed over the polar modes, α is 4.49, and with a mean phonon of 67 meV the length √(ħ/2mω) is 4.2 Å. The polaron is bound by 323 meV, and its mass is 15. With the band's anisotropy, the coupling adds to the polaron's mass, to first order, as α = 6.55 would in a round band. By direction and band, the masses run from about 1.2 to 48 or more, so one mass stands for them only roughly. The polaron's mass is unsure, since at so strong a coupling it rises steeply with any error in α, and the carrier may trap itself. None of these numbers for the holes counts as a value, since in some directions their band turns back short of the energy at which its mass is fitted, so that the fitted masses jump from one direction to the next.", "Each band within 0.12 eV of an edge is calculated out to 0.4 Å⁻¹ from it, and interpolated smoothly between the calculated directions. The conductivity mass is from the carriers' mean squared speed in those bands, by Boltzmann's weights. Their kT is set to two fifths of the phonons' energy, so that a parabolic band's current would be carried at that energy.", "For the coupling and the range of masses, a band is taken as a parabola in each direction, which understates α and the polaron's mass where it flattens further out. Where it doesn't reach the phonons' energy, the parabola is fitted where it comes nearest to that, and is rough. In the coupling, a split-off band counts by its Boltzmann factor at 300 K, or is left out if it's over 0.04 eV away and flat in some direction. A polaron's mass is the conductivity mass times the factor that Feynman's whole solution gives for the ellipsoid that best fits its band."]}, "run_times": {"this_property": ["r²SCAN DFPT Γ-point phonons, permittivity and Born charges with their ground state (11 atoms, 100 k-points, further k-points of its own for the field's response): 35 s on 16 vCPUs (AMD EPYC).", "r²SCAN DFPT Γ-point phonons with their ground state (11 atoms, 432 k-points): 59 s on 16 vCPUs (AMD EPYC).", "r²SCAN single point with band energies, 10 runs (11 atoms, 60 k-points): from 7 s to 37 s (both of those: bands at 20 k-points) on 4 vCPUs, summing to 2.9 min.", "r²SCAN single point with band energies (11 atoms, 60 k-points, bands at 189 k-points): 8 s on 16 vCPUs (AMD EPYC).", "Together these used 39 vCPU-minutes."]}}